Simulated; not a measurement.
{"formula": "K2FeF5", "space_group": "Pnma", "property": "relaxed structure and formation energy", "method": {"name": "r²SCAN+U (U = 2.5 eV on Fe)", "program": "dft", "known_error": "On oxides and halides with a U in our tests, it missed measured formation enthalpies by 0.03 eV per atom and volumes by 1% on average. Its competing phases and elements may have used any of our builds. Put on one zero, their energies agreed within 0.13 meV per atom in nine of ten, but about one magnetic run in fifty ended in another state."}, "notes": ["A learned potential took the relaxation's first steps, and DFT finished it. No distortion of lower symmetry was looked for, except any that an order of spins or orbitals brings, so the crystal may be unstable against one.", "The hull is built from a list of measured and predicted phases of these elements, in the same method. Most of those were relaxed by a learned potential and then loosely by DFT, which in a few left the potential's cell as it was.", "The energies of the metals with a U, and of O₂, F₂ and Cl₂, each have a shift that is fitted to measured formation enthalpies.", "In our tests on fluorides of Cr and Co, the method favoured the metal's higher valence by about 0.2 eV per metal atom, which bears on the energy above the hull.", "A label such as K1 counts that element's sites, in the structure's order.", "The formation energy is relative to bcc K, Fe's fitted energy and F₂'s fitted energy.", "In our tests on five chlorides and bromides, the gap in r²SCAN with a U was up to 1.5 eV too narrow. We have tested no fluoride, whose gap may be several eV too narrow.", "r²SCAN+U can choose the wrong magnetic order, or give one to a crystal that really has none."], "values": {"formation_energy_eV_per_atom": -2.922, "energy_above_hull_meV_per_atom": 0, "band_gap_eV": 3.88, "gap_is_direct": false, "least_direct_gap_eV": 3.93, "density_g_per_cm3": 3.18, "volume_Å3_per_atom": 14.93, "magnetic_order": "antiferromagnetic", "kind_of_order_is_decided_in_this_method": true, "net_moment_μB_per_formula_unit": 0.0, "dimensions_of_bonding": 3, "is_polar": false, "nearest_neighbours_Å": {"Fe–F": 1.89, "K–F": 2.61}, "neighbours": {"K1": "10 F at 2.61 to 2.95 Å", "K2": "10 F at 2.69 to 3.04 Å [1 more F at 3.43 Å]", "Fe": "6 F (3 at 1.89, 1 at 1.94 and 2 at 2.03 Å) [FeF₆ octahedron, angles 86 to 95°]", "F1": "2 Fe at 2.03 Å (180° apart) and 4 K (2 at 2.94 and 2 at 3.04 Å)", "F2, F3 and F4": "1 Fe at 1.89 to 1.94 Å and 4 K at 2.61 to 2.98 Å"}, "shortest_distances_of_other_pairs_Å": {"K–Fe": 3.53, "K–K": 3.72}, "lowest_mixture_of_other_formulas": [{"formula": "K3FeF6", "space_group": "P2_1/c", "share_of_atoms": 0.625, "formation_energy_eV_per_atom": -2.945, "structure_is_by_analogy": true}, {"formula": "KFeF4", "space_group": "Cmcm", "share_of_atoms": 0.375, "formation_energy_eV_per_atom": -2.843, "structure_is_from": "the Materials Project"}], "energy_above_that_mixture_meV_per_atom": -16}, "measured": ["Measured at 296 K: a = 7.396 Å, b = 5.678 Å and c = 11.544 Å (Powder Diffraction, 2014; COD 1513881). The relaxed volume is 1.4% smaller. In the measured cell, the relaxed fractional coordinates put every atom within 0.07 Å of its measured place.", "Measured on K2FeF5 (orthorhombic, Pn2_1a, Pna21): density 3.16 g/cm³ (measured density).", "Measured: volume 15.15 Å³/atom (296 K, diffraction)."], "structure": {"cell": {"a": 7.326, "b": 5.662, "c": 11.519}, "sites": [["K", "4c", 0.0171, 0.25, 0.223], ["K", "4c", 0.3417, 0.25, 0.9152], ["Fe", "4c", 0.3279, 0.25, 0.5632], ["F", "4a", 0, 0, 0], ["F", "4c", 0.2197, 0.25, 0.4098], ["F", "4c", 0.4761, 0.25, 0.6981], ["F", "8d", 0.1743, 0.0031, 0.6151]], "relaxed_in": "r²SCAN+U (U = 2.5 eV on Fe)", "before_relaxation": {"source": "a measured one from the Crystallography Open Database", "space_group": "Pnma", "cell": {"a": 7.396, "b": 5.678, "c": 11.544}, "sites": [["K", "4c", 0.0127, 0.25, 0.2283], ["K", "4c", 0.3422, 0.25, 0.9142], ["Fe", "4c", 0.3307, 0.25, 0.5632], ["F", "4a", 0, 0, 0], ["F", "4c", 0.2177, 0.25, 0.4097], ["F", "4c", 0.4764, 0.25, 0.695], ["F", "8d", 0.1743, 0.0119, 0.6131]]}}, "notes_on_the_results": {"notes": ["Through its 6 F, Fe shares corners with 2 Fe (Fe–F–Fe 180°). That count leaves out K.", "Another structure of this formula, a measured one (COD 1513882) in space group C2/m, lies 3 meV per atom below the crystal, which counts as a tie, and has nearly the same volume.", "The relaxed crystal is itself among the listed phases, one from the Materials Project, and the Materials Project or the COD lists a sample in its space group.", "Occupations of the d shells' natural orbitals, out of 1 for each spin, with U = 2.5 eV on Fe: Fe, majority 1.00 × 2, 0.99 × 3 and minority 0.21, 0.20, 0.09 × 2, 0.08.", "The band gap is indirect, from the zone-boundary point k = (0, 0.5, 0.5) to the zone-boundary point k = (0.5, 0, 0). The least direct gap lies at a point near k = (0.5, 0.22, 0.01). Here k is in the reciprocal axes of the conventional cell."]}, "run_times": {"relaxation_and_ground_state": ["The learned potential PET-OMat, first guess at the structure, which DFT may not use (32 atoms): 11 s on 4 vCPUs (AMD EPYC).", "r²SCAN+U single point, 8 runs (32 atoms): from 12 s (24 k-points, light settings) to 70 s (80 k-points, spin-polarised) on 4 vCPUs, summing to 4.3 min.", "r²SCAN+U single point, 9 runs (spin-polarised): from 10 s (32 atoms, 24 k-points, light settings) to 20 s (64 atoms, 16 k-points, light settings) on 16 vCPUs, summing to 2.2 min.", "r²SCAN+U relaxation (32 atoms, 16 k-points, spin-polarised, 6 steps): 47 s on 4 vCPUs (AMD EPYC 9R45).", "r²SCAN+U relaxation (32 atoms, 24 k-points, spin-polarised, 5 steps): 29 s on 16 vCPUs (AMD EPYC).", "r²SCAN+U single point with band energies (32 atoms, 80 k-points, bands at 59 k-points, spin-polarised): 62 s on 16 vCPUs (AMD EPYC).", "r²SCAN+U single point with band energies (32 atoms, 80 k-points, bands at 60 k-points, spin-polarised): 5 s on one H100 GPU.", "Together these used 80 vCPU-minutes and 5 s of an H100."]}}